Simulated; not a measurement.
{"material": "amorphous SiO₂/largely crystalline HfO₂ with an oxide layer of 75% Lu and 25% Ga", "family": "dipole layers between amorphous silica and largely crystalline hafnia", "design": {"dopant": "Ga", "codopant": "Lu", "share": 75}, "added_cations_1e14_per_cm2": {"Ga": 1.81, "Lu": 5.44}, "method": "Learned potentials made this structure. NEP89 quenched the two films, and PET-MAD relaxed them, and then, with every mass set to 25 u, melted the middle of the stack at 5000 K, held it at 3200 K for 4.5 ps, cooled it to 1400 K in 9 ps and then to 100 K, and relaxed it. r²SCAN at 500 eV (PAW, Γ point, dipole correction) then relaxed it for up to 12 steps, towards 0.12 eV/Å. Atoms tagged 0 stayed where the potentials put them, and those tagged 2 moved as one body. The undoped stacks' and crystalline oxides' values were calculated beforehand in the DFT code, with the same PAW files. A threshold shift is the vacuum step of a blank, which is the same stack with a layer of HfO₂, less this stack's.", "check_against_measurements": "This method missed its check: for six elements, differences between mean shifts were 0.32 V off, where 0.25 was allowed and predicting no change gives 0.44. That supports a large change's direction, and not its size. The other quantities are unchecked. No measured shift was compared for Ga. No measured shift was compared for Lu.", "limits": "There is no silicon channel, gate metal or fixed charge, and the layer was put at the interface by hand. The potentials have no explicit long-range electrostatics. PET-MAD's energies favour large dipoles more than r²SCAN's do, so it probably exaggerates differences between layers. The slab's free faces can set its gap. The melt's height is fixed by an assumed volume for each oxide, which the added thickness mostly repeats.", "note": "This is one small glass. Its step scatters from glass to glass by 0.6 to 1.2 V, depending on the layer, so only the mean of many is a prediction. A state's shares are as the DFT code divides it among the atoms, and another division would give other shares.", "zero_of_the_shifts": "The blank only adds HfO₂ to HfO₂, which should shift nothing, yet its vacuum step lies 0.26 ± 0.05 V from that of the stack with no layer, for an unknown cause. So the zero of these shifts is unsure by about that much, and those from the blank were mostly more negative than the measured ones. This layer's mean shift is negative from the blank and positive from the stack with no layer, so the calculation doesn't show which way it moves a threshold.", "threshold_shift_of_all_cells_V": {"mean": -0.138, "standard_error": 0.07, "cells": 128, "mean_from_the_stack_with_no_layer": 0.127}, "r2SCAN": {"vacuum_step_hafnia_less_silica_eV": -1.722, "slab_gap_eV": 4.226, "highest_filled_state_shares": {"O": 0.83, "Si": 0.03, "Hf": 0.0, "Ga": 0.0, "Lu": 0.14}, "lowest_empty_state_shares": {"O": 0.43, "Si": 0.0, "Hf": 0.54, "Ga": 0.02, "Lu": 0.01}, "threshold_shift_V": -0.206, "largest_force_left_eV_per_angstrom": 0.075, "dopants": {"Ga": {"effective_coordination_number": 4.32, "oxygen_bond_angstrom": 1.895, "share_of_its_oxygens_on_Si": 0.38, "share_of_its_oxygens_on_Hf": 0.62}, "Lu": {"effective_coordination_number": 5.24, "oxygen_bond_angstrom": 2.198, "share_of_its_oxygens_on_Si": 0.52, "share_of_its_oxygens_on_Hf": 0.48}}, "Si_O_Si_bridges": 41, "oxygens_on_one_Si": 14, "O_O_bonds": 0}, "structure_from_the_learned_potentials": {"cell_angstrom": [10.5, 10.5, 29.0], "elements": "O O O O Si O O Si Si Si O O Si O O O O Si Si O O O O O Si Si O Si O O O O O Si Si Si O Si Si Si Si O O O O O O Si O O O O O O O O O O Si Si Si O O Si O O Si O O O Si O O O O O Hf O O Hf O O O O Hf O O O O O O O Hf O Hf O Hf O O Hf O O Hf Hf Hf Hf O Hf Hf O O Hf O O Hf O O O O O O Hf Hf O Hf O O O O O Hf Hf Hf O O Hf O Hf O O Hf O O O O Ga Lu O O O Lu O O Lu Lu O O O O O Lu O Lu Ga", "tags": "10110100000110001001000101100101011111111000110110010101111011101001000121111222212212211111221112221112111221121212212121112112121222221221122211111111111111111111", "positions_angstrom": [[2.279, 6.376, 10.404], [8.428, 9.501, 7.445], [1.202, 2.539, 9.618], [10.182, 7.028, 13.167], [6.46, 1.243, 5.968], [4.061, 6.451, 12.293], [7.334, 5.438, 5.685], [0.918, 10.482, 6.482], [5.293, 10.36, 8.213], [8.407, 6.592, 6.144], [3.147, 2.494, 6.051], [2.712, 4.166, 11.838], [7.787, 8.74, 11.368], [2.041, 4.934, 6.022], [6.105, 4.55, 7.935], [6.341, 0.931, 7.561], [5.099, 10.228, 9.802], [0.314, 2.493, 8.295], [7.405, 8.448, 8.14], [1.937, 9.958, 10.14], [0.814, 1.424, 7.205], [8.409, 8.034, 5.313], [5.873, 8.886, 7.752], [4.627, 5.174, 10.165], [0.693, 5.272, 6.889], [5.142, 10.179, 11.406], [5.578, 1.167, 11.872], [3.574, 0.929, 6.097], [9.287, 2.164, 8.688], [5.311, 2.703, 9.664], [3.861, 0.274, 7.572], [3.737, 9.834, 12.073], [2.281, 0.068, 5.584], [0.63, 9.514, 9.274], [0.866, 8.023, 13.7], [9.39, 6.221, 12.021], [7.951, 2.648, 13.907], [0.865, 6.555, 9.69], [9.096, 1.304, 10.061], [7.625, 3.885, 12.945], [2.139, 9.928, 11.753], [7.872, 6.982, 7.636], [10.147, 10.115, 5.534], [5.003, 0.852, 5.298], [7.97, 7.123, 11.843], [0.228, 8.029, 9.732], [0.218, 3.897, 7.554], [6.33, 2.147, 10.795], [7.462, 4.258, 16.385], [9.927, 5.966, 6.118], [1.153, 6.205, 8.117], [6.176, 8.959, 11.916], [7.592, 0.254, 5.308], [1.47, 0.72, 12.456], [3.555, 4.084, 8.062], [7.474, 1.177, 10.182], [1.861, 7.131, 14.619], [6.93, 3.429, 11.562], [0.732, 3.17, 15.241], [6.264, 4.364, 6.303], [3.373, 5.476, 11.21], [9.879, 10.424, 9.704], [10.228, 5.82, 10.672], [4.898, 4.13, 8.976], [0.25, 6.187, 17.936], [6.743, 2.852, 5.854], [3.355, 4.049, 6.436], [9.618, 1.878, 11.482], [0.94, 9.397, 7.686], [4.732, 4.597, 5.748], [8.635, 9.6, 5.836], [7.63, 8.617, 9.757], [4.522, 9.569, 21.886], [0.6, 7.858, 19.832], [9.025, 1.043, 15.674], [5.92, 4.293, 19.82], [9.388, 4.552, 18.074], [7.291, 0.823, 23.646], [1.993, 9.567, 21.68], [0.751, 2.569, 23.268], [7.29, 7.825, 23.658], [8.422, 4.398, 19.94], [7.29, 4.318, 23.652], [4.847, 4.323, 23.694], [3.137, 6.09, 15.752], [4.847, 7.817, 23.697], [4.526, 2.571, 21.881], [8.421, 7.826, 20.085], [5.889, 0.808, 19.834], [3.114, 4.353, 20.016], [5.464, 6.108, 18.063], [5.89, 7.838, 19.879], [5.996, 2.57, 23.275], [9.769, 9.569, 21.889], [4.492, 4.282, 18.397], [3.127, 7.622, 19.931], [7.101, 2.497, 19.542], [4.849, 0.822, 23.697], [7.242, 6.078, 21.697], [5.994, 9.569, 23.278], [5.541, 9.542, 18.068], [0.461, 9.358, 17.7], [4.437, 0.752, 18.355], [0.745, 6.07, 23.271], [1.812, 2.572, 19.618], [1.573, 9.673, 19.6], [2.997, 9.651, 18.283], [3.408, 7.819, 22.166], [5.99, 6.07, 23.278], [8.317, 9.397, 18.017], [8.534, 2.586, 18.037], [8.655, 7.821, 22.179], [5.587, 2.504, 18.032], [7.24, 9.571, 21.693], [6.938, 6.108, 19.607], [4.525, 6.072, 21.878], [10.103, 4.323, 23.699], [8.384, 0.784, 19.993], [2.044, 7.823, 23.644], [3.854, 0.549, 16.308], [9.771, 6.073, 21.885], [1.69, 6.032, 19.457], [7.019, 9.585, 19.589], [3.062, 2.64, 18.017], [3.411, 4.321, 22.163], [0.27, 2.787, 13.755], [1.333, 1.767, 15.894], [1.997, 2.572, 21.68], [4.493, 4.308, 16.18], [2.044, 4.316, 23.637], [4.395, 7.881, 18.368], [3.412, 0.82, 22.163], [8.658, 4.322, 22.178], [10.104, 0.821, 23.697], [9.773, 2.573, 21.885], [0.749, 9.567, 23.27], [5.092, 6.541, 15.038], [8.661, 0.821, 22.175], [2.044, 0.818, 23.634], [2.917, 5.747, 17.835], [9.614, 7.839, 18.429], [1.994, 6.076, 21.684], [10.102, 7.818, 23.702], [7.246, 2.575, 21.691], [10.018, 3.751, 16.173], [6.095, 5.041, 15.541], [1.169, 2.747, 11.68], [1.995, 4.227, 15.316], [0.498, 9.366, 14.562], [3.13, 0.887, 20.052], [2.139, 9.641, 16.21], [8.712, 9.711, 12.208], [0.574, 4.121, 19.274], [3.327, 2.501, 15.898], [5.798, 6.886, 13.06], [8.918, 4.796, 12.595], [6.565, 4.921, 13.67], [1.547, 8.549, 12.331], [0.636, 0.977, 19.261], [8.253, 6.267, 18.045], [9.507, 0.635, 17.754], [3.413, 7.93, 16.538], [9.794, 0.718, 13.497], [8.367, 2.76, 15.743]]}, "structure_after_r2SCAN": {"cell_angstrom": [10.5, 10.5, 29.0], "elements": "O O O O Si O O Si Si Si O O Si O O O O Si Si O O O O O Si Si O Si O O O O O Si Si Si O Si Si Si Si O O O O O O Si O O O O O O O O O O Si Si Si O O Si O O Si O O O Si O O O O O Hf O O Hf O O O O Hf O O O O O O O Hf O Hf O Hf O O Hf O O Hf Hf Hf Hf O Hf Hf O O Hf O O Hf O O O O O O Hf Hf O Hf O O O O O Hf Hf Hf O O Hf O Hf O O Hf O O O O Ga Lu O O O Lu O O Lu Lu O O O O O Lu O Lu Ga", "tags": "10110100000110001001000101100101011111111000110110010101111011101001000121111222212212211111221112221112111221121212212121112112121222221221122211111111111111111111", "positions_angstrom": [[2.237, 6.164, 10.475], [8.428, 9.501, 7.445], [1.261, 2.518, 9.556], [10.135, 7.011, 12.957], [6.46, 1.243, 5.968], [3.92, 6.162, 12.524], [7.334, 5.438, 5.685], [0.918, 10.482, 6.482], [5.293, 10.36, 8.213], [8.407, 6.592, 6.144], [3.147, 2.494, 6.051], [2.854, 3.88, 11.766], [7.809, 8.661, 11.325], [2.041, 4.934, 6.022], [6.105, 4.55, 7.935], [6.341, 0.931, 7.561], [5.095, 10.229, 9.798], [0.314, 2.493, 8.295], [7.405, 8.448, 8.14], [2.018, 9.925, 10.077], [0.814, 1.424, 7.205], [8.409, 8.034, 5.313], [5.873, 8.886, 7.752], [4.661, 5.175, 10.207], [0.693, 5.272, 6.889], [5.193, 10.16, 11.393], [5.61, 1.157, 11.855], [3.574, 0.929, 6.097], [9.287, 2.164, 8.688], [5.289, 2.68, 9.634], [3.861, 0.274, 7.572], [3.804, 9.774, 12.072], [2.281, 0.068, 5.584], [0.673, 9.477, 9.269], [0.879, 7.885, 13.518], [9.36, 6.123, 11.88], [7.907, 2.57, 13.796], [0.879, 6.491, 9.687], [9.09, 1.236, 10.008], [7.67, 3.817, 12.827], [2.219, 9.817, 11.681], [7.872, 6.982, 7.636], [10.147, 10.115, 5.534], [5.003, 0.852, 5.298], [7.937, 7.017, 11.708], [0.326, 7.996, 9.78], [0.218, 3.897, 7.554], [6.346, 2.104, 10.721], [7.863, 4.413, 16.04], [9.927, 5.966, 6.118], [1.153, 6.205, 8.117], [6.211, 8.919, 11.861], [7.592, 0.254, 5.308], [1.522, 0.576, 12.402], [3.555, 4.084, 8.062], [7.467, 1.094, 10.124], [1.758, 6.865, 14.387], [7.004, 3.387, 11.422], [0.989, 3.039, 14.975], [6.264, 4.364, 6.303], [3.366, 5.295, 11.263], [9.908, 10.375, 9.668], [10.156, 5.74, 10.514], [4.898, 4.13, 8.976], [0.404, 6.192, 17.505], [6.743, 2.852, 5.854], [3.355, 4.049, 6.436], [9.631, 1.783, 11.422], [0.94, 9.397, 7.686], [4.732, 4.597, 5.748], [8.635, 9.6, 5.836], [7.649, 8.609, 9.73], [4.678, 9.576, 21.425], [0.75, 7.844, 19.417], [9.25, 0.996, 15.426], [6.06, 4.309, 19.365], [9.53, 4.597, 17.643], [7.447, 0.829, 23.185], [2.15, 9.574, 21.219], [0.907, 2.576, 22.807], [7.447, 7.832, 23.196], [8.572, 4.408, 19.484], [7.447, 4.325, 23.191], [5.004, 4.33, 23.233], [3.325, 6.088, 15.267], [5.004, 7.824, 23.236], [4.683, 2.578, 21.42], [8.556, 7.841, 19.646], [6.057, 0.814, 19.374], [3.277, 4.365, 19.558], [5.666, 6.103, 17.563], [6.006, 7.832, 19.403], [6.152, 2.577, 22.814], [9.926, 9.575, 21.428], [4.631, 4.29, 17.944], [3.27, 7.672, 19.429], [7.218, 2.516, 19.098], [5.005, 0.828, 23.236], [7.398, 6.085, 21.236], [6.151, 9.576, 22.817], [5.705, 9.537, 17.609], [0.631, 9.389, 17.335], [4.617, 0.766, 17.898], [0.902, 6.077, 22.81], [1.997, 2.582, 19.149], [1.774, 9.637, 19.152], [3.18, 9.684, 17.806], [3.564, 7.826, 21.705], [6.147, 6.077, 22.817], [8.461, 9.38, 17.59], [8.61, 2.57, 17.596], [8.811, 7.828, 21.718], [5.756, 2.528, 17.558], [7.397, 9.578, 21.232], [7.084, 6.13, 19.154], [4.681, 6.078, 21.417], [10.26, 4.33, 23.238], [8.547, 0.784, 19.541], [2.2, 7.83, 23.183], [4.144, 0.546, 15.867], [9.927, 6.08, 21.424], [1.845, 6.023, 18.99], [7.154, 9.563, 19.131], [3.245, 2.641, 17.534], [3.567, 4.328, 21.702], [0.293, 2.716, 13.576], [1.683, 1.612, 15.459], [2.154, 2.579, 21.219], [4.742, 4.348, 15.765], [2.201, 4.323, 23.176], [4.534, 7.897, 17.836], [3.569, 0.827, 21.702], [8.815, 4.328, 21.717], [10.26, 0.828, 23.236], [9.93, 2.58, 21.424], [0.906, 9.574, 22.809], [5.389, 6.695, 14.828], [8.818, 0.828, 21.714], [2.2, 0.824, 23.173], [3.1, 5.779, 17.368], [9.784, 7.852, 18.006], [2.151, 6.083, 21.223], [10.258, 7.825, 23.24], [7.403, 2.582, 21.23], [10.338, 3.571, 15.996], [6.372, 5.208, 15.406], [1.217, 2.588, 11.598], [2.24, 4.095, 14.946], [0.549, 9.237, 14.364], [3.322, 0.9, 19.598], [2.274, 9.802, 15.796], [8.758, 9.592, 12.158], [0.75, 4.128, 18.851], [3.706, 2.487, 15.366], [5.823, 6.774, 12.805], [8.988, 4.698, 12.506], [6.628, 4.888, 13.496], [1.678, 8.402, 12.207], [0.832, 0.976, 18.889], [8.411, 6.332, 17.625], [9.656, 0.62, 17.504], [3.493, 7.962, 16.022], [9.872, 0.572, 13.369], [8.571, 2.72, 15.53]]}, "run_times": ["melt and quench of 2 cells with the learned potential PET-MAD, 64 runs (164 atoms): 2,304 to 6,166 s each on 4 vCPUs (AMD EPYC, Intel Xeon).", "r²SCAN relaxation, 128 runs (164 atoms): 111 to 1,505 s each on 16 vCPUs (AMD EPYC, Intel Xeon).", "HSE06 single point, 4 runs (164 atoms): 470 to 1,416 s each on 16 vCPUs (AMD EPYC, Intel Xeon)."]}